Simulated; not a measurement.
{"formula": "MnTaO4", "space_group": "C2/m", "property": "effective masses", "method": {"name": "r²SCAN+U without spin–orbit coupling or phonons, as the bare bands' conductivity masses, averaged over each edge's carriers at 300 K", "program": "The DFT code and BoltzTraP2 26.3.1"}, "notes": ["A carrier's mass is the harmonic mean over directions.", "The distance to the next band is the least at one k-point, among the states within 0.1 eV of the edge.", "The moments are held in their order, which a real crystal may have lost at 300 K. Another order, even of nearly the same energy, can halve or double a heavy mass.", "Values are capped at 50 mₑ. A heavier mass is only rough, and the interpolation's noise can make it far too light.", "These masses can depend strongly on the U, and with the same U two codes differed by a quarter in one of our tests. Real carriers in such a crystal may hop as small polarons, which are left out.", "Coordinates of k are in the reciprocal axes of the conventional cell.", "The remaining notes are on the crystal's structure and ground state.", "In our tests on oxides, the gap in r²SCAN with a U missed measured ones by 0.5 eV on average, and was about as often too wide as too narrow.", "r²SCAN+U can choose the wrong magnetic order, or give one to a crystal that really has none."], "caution": "Some of these results are doubtful; see the notes after them.", "structure": {"cell": {"a": 13.091, "b": 3.828, "c": 6.505, "beta": 109.33}, "sites": [["Mn", "4i", 0.1972, 0, 0.3207], ["Ta", "4i", 0.1019, 0, 0.7234], ["O", "4i", 0.05, 0, 0.3623], ["O", "4i", 0.144, 0, 0.0217], ["O", "4i", 0.251, 0, 0.6372], ["O", "4i", 0.371, 0, 0.3021]], "relaxed_in": "r²SCAN+U (U = 1.7 eV on Mn)", "starting_structure": "a calculated one from the Alexandria database"}, "values": {"electron_mass_mₑ": 2.7, "electron_masses_by_direction_mₑ": {"along b": 1.3, "along c": 3.0, "normal to the bc plane": "over 50"}, "electron_density_of_states_mass_mₑ": 4.8, "effective_density_of_conduction_states_at_300_K_per_cm3": 2.7e+20, "conduction_bottom_at": "zone-boundary point k = (1, 0, −0.5)", "distance_to_the_next_conduction_band_of_its_spin_eV": 1.71, "hole_mass_mₑ": 9.2, "hole_masses_by_direction_mₑ": {"along b": 4.1, "at 4° from a": 14, "at 4° from the normal to the ab plane": "over 50"}, "hole_density_of_states_mass_mₑ": 14, "effective_density_of_valence_states_at_300_K_per_cm3": 1.3e+21, "valence_top_at": "near k = (0.96, 0.42, −0.46)", "distance_to_the_next_valence_band_of_its_spin_eV": 0.77}, "ground_state": {"method": "r²SCAN+U", "program": "dft", "energy_above_hull_meV_per_atom": 23, "magnetic_order": "antiferromagnetic"}, "notes_on_the_results": {"notes": ["Electrons, whose edge lies at the zone-boundary point k = (1, 0, −0.5): 1.28 mₑ along b, 3.02 along c and 76 normal to the bc plane, with a harmonic mean of 2.66. Their density-of-states mass, with all bands and valleys, is 4.84 mₑ. At the edge's own wavevector, the next band of its spin lies 1.82 eV higher. Among the states within 0.1 eV of the edge, that vertical distance falls to about 1.71 eV.", "Holes, whose edge lies at a point near k = (0.96, 0.42, −0.46): 4.12 mₑ along b, 13.5 at 4° from a and 120 at 4° from the normal to the ab plane, with a harmonic mean of 9.21. Their density-of-states mass, with all bands and valleys, is 13.8 mₑ. At the edge's own wavevector, the next band of its spin lies 0.98 eV lower. Among the states within 0.1 eV of the edge, that vertical distance falls to about 0.77 eV.", "The gap of these bands, 1.42 eV, is well under HSE06's, 2.85, but HSE06 can overstate the gaps of such compounds, so either may be the nearer.", "The remaining notes are on the crystal's structure and ground state.", "The crystal lies 23 meV per atom above another structure of this formula, one from the Materials Project in space group P-1."], "on_the_method": {"known_error": "We have no test on magnets or on bands as narrow as its holes', whose masses depend strongly on the functional and the U, and whose real carriers often hop as small polarons."}}, "run_times": {"this_property": ["r²SCAN+U single point with band energies, 6 runs (12 atoms, 270 k-points, spin-polarised): from 16 s (bands at 5 k-points) to 40 s (bands at 320 k-points) on 16 vCPUs (AMD EPYC), summing to 2.4 min.", "BoltzTraP2, band interpolation and Boltzmann transport (12 atoms, 4 bands, 375 irreducible k-points): 7 s on 4 vCPUs (Intel Xeon).", "Together these used 39 vCPU-minutes."]}}